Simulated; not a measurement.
{"formula": "In6IrO12", "space_group": "R-3", "property": "phonon spectrum", "method": {"name": "harmonic phonons by finite displacements in r²SCAN", "program": "The DFT code for the forces and phonopy 4.13 for the interpolation, with our own scripts for the force constants and sums", "known_error": "In our tests of r²SCAN on magnetic insulators, mostly with a U, the highest optical frequency at Γ, without any longitudinal shift, was typically 1% from the measured one and at worst 35% (17 crystals), and the entropy, which lacks the spins' part, up to 22% too low (4)."}, "notes": ["The force constants are from frozen waves at 8 distinct wavevectors, on a superlattice that is at least 12 Å across.", "Its magnetic state has less symmetry than its space group, as has any distortion that comes with it, which can split modes, and where it makes two kinds of one named point, the softer is listed.", "The LO–TO splitting is from Born charges and ε∞ found by perturbation theory with PBEsol+U, on the crystal as relaxed in PBEsol+U, with a U of 2.5 eV on Ir, so the longitudinal modes and the highest frequency are less sure than the rest.", "The sums over the modes are given whether or not the crystal survives to each temperature, and leave out anharmonicity, thermal expansion and the spins' part.", "An instability between the calculated wavevectors could be missed, as could a weak one to a uniform strain.", "The Debye temperature is that of a Debye spectrum with the same mean frequency, and can lie far from the usual one, which rests on the sound waves.", "The dispersion's lines are in the reciprocal axes of the conventional cell, and run from Γ up to the wave that doubles the primitive cell. A point with * is interpolated, which is least sure for the lowest branches, and can make a real mode imaginary. At ζ = 0 the longitudinal modes have their shift for that direction. The moments make some equivalent directions unlike. Each line is only one of those, and its indices don't say which.", "Wavevectors q are in the reciprocal axes of the conventional cell. After ≡ comes the shortest equivalent one.", "The values leave out spin–orbit coupling.", "The remaining notes are on the crystal's structure and ground state.", "With spin–orbit coupling a gap in r²SCAN is usually too narrow, so it needn't be nearer the real one than the gap without.", "The magnetic orders were compared without spin–orbit coupling, which is strong on Ir, and can change which is lowest.", "r²SCAN can choose the wrong magnetic order, or give one to a crystal that really has none."], "caution": "The crystal's structure or ground state is in some doubt; see the notes after the results.", "values": {"has_imaginary_modes": false, "highest_frequency_cm-1": 732, "optical_frequencies_at_gamma_cm-1": [94, 94, 99, 106, 106, 116, 128, 133, 133, 148, 149, 165, 176, 180, 180, 199, 200, 204, 223, 260, 261, 263, 263, 269, 319, 327, 327, 329, 349, 350, 379, 380, 395, 401, 401, 429, 439, 447, 447, 490, 498, 498, 523, 567, 567, 575, 575, 604, 605, 620, 621, 665, 665, 730], "frequencies_at_zone_boundary_cm-1": {"q = (0, 1/2, 1) ≡ (1/2, 1/2, 0)": [49, 72, 87, 90, 96, 102, 110, 112, 119, 124, 130, 138, 145, 150, 152, 162, 179, 184, 198, 202, 211, 224, 230, 250, 277, 283, 312, 317, 326, 332, 333, 341, 345, 367, 372, 402, 404, 413, 424, 452, 453, 472, 473, 492, 501, 543, 551, 558, 583, 596, 615, 617, 647, 654, 656, 694, 728], "q = (0, 0, 3/2) ≡ (0, 1, 1/2)": [62, 72, 72, 90, 105, 109, 110, 116, 116, 126, 126, 138, 138, 138, 160, 160, 176, 180, 180, 188, 208, 225, 247, 247, 282, 283, 285, 323, 323, 327, 342, 342, 354, 356, 362, 407, 407, 411, 413, 456, 464, 465, 471, 471, 479, 546, 546, 573, 573, 573, 630, 644, 664, 664, 666, 666, 726], "q = (1/2, 0, 1/2)": [69, 73, 75, 79, 93, 96, 100, 107, 121, 128, 129, 135, 141, 142, 155, 173, 179, 182, 194, 207, 224, 228, 247, 253, 271, 285, 306, 311, 318, 323, 338, 349, 356, 378, 385, 398, 399, 413, 422, 443, 455, 461, 485, 505, 517, 538, 548, 577, 582, 598, 607, 612, 617, 654, 659, 691, 728]}, "dispersion_cm-1": {"(ζ, 0, 0)": {"ζ = 0": [0, 0, 0, 94, 94, 99, 106, 114, 116, 128, 133, 133, 148, 165, 167, 176, 180, 199, 200, 204, 206, 223, 260, 263, 263, 263, 269, 319, 327, 327, 329, 349, 353, 379, 395, 401, 401, 423, 429, 439, 447, 447, 490, 498, 523, 532, 567, 575, 575, 582, 604, 620, 621, 650, 665, 665, 730], "ζ = 3/4*": [64, 74, 78, 90, 94, 102, 106, 110, 119, 125, 132, 135, 146, 150, 161, 164, 178, 184, 191, 199, 205, 225, 239, 248, 281, 294, 304, 314, 326, 332, 335, 344, 352, 367, 375, 380, 398, 417, 433, 454, 460, 466, 473, 486, 497, 543, 557, 565, 576, 587, 615, 631, 634, 650, 673, 686, 727], "ζ = 3/2": [49, 73, 88, 91, 95, 102, 110, 112, 120, 124, 130, 137, 145, 150, 152, 162, 179, 183, 198, 202, 211, 224, 230, 250, 277, 284, 313, 317, 324, 332, 334, 341, 345, 366, 372, 402, 404, 413, 424, 452, 453, 472, 473, 492, 501, 543, 551, 558, 583, 596, 615, 617, 647, 654, 656, 694, 728]}, "(ζ, ζ, 0)": {"ζ = 0": [0, 0, 0, 94, 94, 99, 106, 114, 116, 128, 133, 133, 148, 165, 167, 176, 180, 199, 200, 204, 206, 223, 260, 263, 263, 263, 269, 319, 327, 327, 329, 349, 353, 379, 395, 401, 401, 423, 429, 439, 447, 447, 490, 498, 523, 532, 567, 575, 575, 582, 604, 620, 621, 650, 665, 665, 730], "ζ = 1/3*": [45, 67, 78, 93, 96, 101, 107, 111, 118, 122, 130, 134, 144, 150, 160, 167, 178, 186, 193, 205, 212, 229, 233, 251, 277, 280, 305, 316, 318, 324, 339, 343, 348, 372, 381, 391, 402, 424, 428, 442, 453, 468, 475, 497, 510, 538, 548, 567, 584, 595, 608, 618, 639, 652, 660, 685, 729], "ζ = 1/2": [49, 72, 87, 90, 95, 102, 110, 112, 119, 124, 130, 137, 145, 150, 152, 162, 178, 184, 198, 202, 211, 224, 231, 250, 276, 281, 312, 317, 324, 332, 333, 341, 344, 366, 372, 402, 404, 413, 424, 452, 453, 472, 473, 492, 501, 543, 551, 558, 583, 597, 615, 617, 647, 654, 656, 693, 726]}, "(0, 0, ζ)": {"ζ = 0": [0, 0, 0, 94, 94, 101, 106, 106, 116, 128, 133, 133, 148, 149, 169, 176, 180, 180, 199, 200, 205, 223, 261, 261, 263, 263, 277, 327, 327, 329, 349, 350, 379, 379, 380, 401, 401, 413, 439, 447, 447, 456, 490, 498, 498, 561, 567, 567, 575, 575, 604, 605, 621, 658, 665, 665, 730], "ζ = 3/4*": [74, 77, 77, 91, 91, 94, 106, 106, 124, 126, 126, 144, 144, 148, 154, 172, 176, 176, 198, 210, 211, 222, 242, 243, 302, 302, 303, 316, 316, 338, 338, 345, 355, 371, 371, 387, 401, 402, 441, 458, 458, 465, 483, 484, 502, 556, 556, 566, 578, 579, 620, 620, 620, 649, 682, 682, 724], "ζ = 3/2": [62, 72, 72, 90, 105, 109, 110, 116, 116, 126, 126, 138, 138, 138, 160, 160, 176, 180, 180, 188, 208, 225, 247, 247, 282, 283, 285, 323, 323, 327, 342, 342, 354, 356, 362, 407, 407, 411, 413, 456, 464, 465, 471, 471, 479, 546, 546, 573, 573, 573, 630, 644, 664, 664, 666, 666, 726]}}, "density_of_states": {"bin_width_cm-1": 40, "percent_of_modes": [0, 4, 11, 10, 8, 6, 4, 6, 8, 6, 5, 6, 4, 4, 5, 5, 4, 1, 2]}, "mean_frequency_cm-1": 334, "mean_frequency_by_element_cm-1": {"In": 163, "Ir": 201, "O": 430}, "debye_temperature_of_the_mean_frequency_K": 641, "widest_gap_cm-1": 30, "branch_groups": [{"branches": 56, "range_cm-1": [0, 694], "kinetic_energy_percent": {"O": 63, "In": 32}}, {"branches": 1, "range_cm-1": [724, 732], "kinetic_energy_percent": {"O": 100}}], "zero_point_energy_meV_per_atom": 62.1, "vibrational_free_energy_meV_per_atom": {"50 K": 62, "100 K": 60, "200 K": 50, "298 K": 31, "600 K": -61, "1000 K": -239}, "vibrational_entropy_J_per_K_mol_atoms": {"50 K": 1.6, "100 K": 5.7, "200 K": 14.2, "298 K": 21.3, "600 K": 36.5, "1000 K": 48.7}, "isochoric_heat_capacity_J_per_K_mol_atoms": {"50 K": 3.6, "100 K": 8.7, "200 K": 15.8, "298 K": 19.6, "600 K": 23.3, "1000 K": 24.3}, "isochoric_specific_heat_at_298_K_J_per_g_K": 0.347, "mean_on_site_force_constant_N_per_m": {"In": 244, "Ir": 697, "O": 199}, "rms_displacement_along_one_axis_at_298_K_Å": {"In": 0.072, "Ir": 0.055, "O": 0.085}, "rms_displacement_along_one_axis_at_0_K_Å": {"In": 0.034, "Ir": 0.025, "O": 0.056}, "rms_displacement_by_axis_at_298_K_Å": {"In": {"c": 0.07, "perpendicular to c": 0.073}, "Ir": {"c": 0.056, "perpendicular to c": 0.055}, "O": {"c": 0.079, "perpendicular to c": 0.088}}}, "structure": {"cell": {"a": 9.476, "c": 8.977}, "sites": [["In", "18f", 0.0367, 0.2514, 0.6458], ["Ir", "3a", 0, 0, 0], ["O", "18f", 0.0224, 0.2201, 0.3956], ["O", "18f", 0.0252, 0.1834, 0.8849]], "relaxed_in": "r²SCAN", "starting_structure": "a calculated one from the Alexandria database"}, "ground_state": {"method": "r²SCAN", "program": "dft", "energy_above_hull_meV_per_atom": 22, "magnetic_order": "antiferromagnetic"}, "notes_on_the_results": {"notes": ["The optical frequencies at Γ are without the shift of the longitudinal modes, which takes none above the highest.", "The zone's boundary is listed only where a wave doubles the cell. The softest mode there has 77% of its kinetic energy on In and 23% on O. O moves furthest.", "The forces are those of its calculated antiferromagnetic order at 0 K.", "The remaining notes are on the crystal's structure and ground state.", "The ground state's band edges weren't searched for again with spin–orbit coupling, so its gap with that may be too wide.", "Without a U, the gap in r²SCAN of a compound with moments on an open d shell can be several times too narrow."]}, "run_times": {"this_property": ["r²SCAN single point, 271 runs (spin-polarised): from 57 s (38 atoms, 144 k-points) to 8.8 min (76 atoms, 72 k-points) on 16 vCPUs, summing to 11 h.", "PBEsol+U single point, 3 runs (38 atoms, spin-polarised): from 13 s (24 k-points) to 42 s (96 k-points) on 16 vCPUs (AMD EPYC), summing to 91 s.", "PBEsol+U relaxation (38 atoms, 48 k-points, spin-polarised, 4 steps): 32 s on 16 vCPUs (AMD EPYC).", "PBEsol+U single point with band energies, 2 runs (38 atoms, 80 k-points, spin-polarised): 62 s (bands at 60 k-points) and 83 s (bands at 176 k-points) on 16 vCPUs (AMD EPYC).", "PBEsol+U DFPT permittivity and Born charges with their ground state (38 atoms, 80 k-points, spin-polarised): 48 min on 32 vCPUs (Intel Xeon).", "phonopy, phonon spectrum and thermal properties from given force constants (19 atoms): 10 s on 4 vCPUs (AMD EPYC).", "phonopy, phonon density of states from given force constants (19 atoms): 5 s on 4 vCPUs (AMD EPYC).", "phonopy, phonon dispersion from given force constants (19 atoms): 1 s on 4 vCPUs (AMD EPYC).", "Together these used 196 vCPU-hours."]}}